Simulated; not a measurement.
{"material": "amorphous SiO₂/largely crystalline HfO₂ with an oxide layer of Mo, at 3.6×10¹⁴ cations/cm²", "family": "thinner and thicker dipole layers between amorphous silica and largely crystalline hafnia", "design": {"dopant": "Mo", "codopant": null, "share": 50, "cations": 4}, "added_cations_1e14_per_cm2": {"Mo": 3.63}, "method": "Learned potentials made this structure. NEP89 quenched the two films, and PET-MAD relaxed them, and then, with every mass set to 25 u, melted the middle of the stack at 5000 K, held it at 3200 K for 4.5 ps, cooled it to 1400 K in 9 ps and then to 100 K, and relaxed it. r²SCAN at 500 eV (PAW, Γ point, dipole correction) then relaxed it for up to 12 steps, towards 0.12 eV/Å. Atoms tagged 0 stayed where the potentials put them, and those tagged 2 moved as one body. The undoped stacks' and crystalline oxides' values were calculated beforehand in the DFT code, with the same PAW files. A threshold shift is the vacuum step of a blank, which is the same stack with a layer of HfO₂, less this stack's. The blank's layer has as many cations as this one. What HSE06 adds to the blank is taken from a blank with eight. No cell was tested for whether bonds still join the silica to the hafnia.", "check_against_measurements": "At this dose the method failed its check. With La, Al and Y, mean shifts from the blank were 0.165 V off, where predicting no shift gives 0.166, though the three came out in the measured order. From the stack with no layer, which wasn't the check's zero, they were 0.05 V off. The measured values were interpolated or scaled from other doses, and the other elements and quantities are unchecked at this one. No measured shift was compared for Mo.", "limits": "There is no silicon channel, gate metal or fixed charge, and the layer was put at the interface by hand. The potentials have no explicit long-range electrostatics. PET-MAD's energies favour large dipoles more than r²SCAN's do, so it probably exaggerates differences between layers. The slab's free faces can set its gap. The melt's height is fixed by an assumed volume for each oxide, which the added thickness mostly repeats.", "note": "This is one small glass. Its step scatters from glass to glass by 0.6 to 1.2 V, depending on the layer, so only the mean of many is a prediction. A state's shares are as the DFT code divides it among the atoms, and another division would give other shares.", "zero_of_the_shifts": "The blank only adds HfO₂ to HfO₂, which should shift nothing, yet its vacuum step lies 0.21 ± 0.05 V from that of the stack with no layer, for an unknown cause. So the zero of these shifts is unsure by about that much, and those from the blank were mostly more negative than the measured ones. This layer's mean shift is negative from the blank and positive from the stack with no layer, so the calculation doesn't show which way it moves a threshold.", "r2SCAN": {"vacuum_step_hafnia_less_silica_eV": -1.484, "slab_gap_eV": 3.459, "highest_filled_state_shares": {"O": 0.95, "Si": 0.0, "Hf": 0.05, "Mo": 0.0}, "lowest_empty_state_shares": {"O": 0.39, "Si": 0.0, "Hf": 0.04, "Mo": 0.57}, "threshold_shift_V": -0.507, "largest_force_left_eV_per_angstrom": 0.598, "dopants": {"Mo": {"effective_coordination_number": 3.72, "oxygen_bond_angstrom": 1.771, "share_of_its_oxygens_on_Si": 0.13, "share_of_its_oxygens_on_Hf": 0.33}}, "Si_O_Si_bridges": 47, "oxygens_on_one_Si": 2, "O_O_bonds": 0}, "structure_from_the_learned_potentials": {"cell_angstrom": [10.5, 10.5, 29.0], "elements": "O O O Si O Si O Si O O O Si Si O Si O Si O O Si O O O Si Si O O O Si Si O Si O Si O Si O Si O Si O O Si O Si O O O O Si O O O O O O O O O O Si O Si O Si O O O O O Si O Hf Hf O Hf O O O O O O Hf O Hf Hf O Hf O Hf O O O O O Hf Hf Hf O O Hf O Hf O O O O Hf Hf O O O Hf O O O Hf O O Hf O O O Hf O O O O O O Hf O Hf O O O Hf O O Hf O O Hf O O O O Mo O O O O O Mo O O O Mo Mo O", "tags": "1110100110100011111010010000001110010101011001001011010100111100100011102221121221221211112211121112121211212121221211222122212121112122121212211111111111111111", "positions_angstrom": [[2.618, 5.673, 10.067], [4.044, 1.467, 12.092], [4.545, 0.184, 9.94], [3.048, 6.274, 8.639], [5.724, 6.187, 10.249], [3.704, 4.766, 6.174], [3.866, 1.414, 7.684], [4.573, 0.063, 11.553], [0.679, 9.63, 12.388], [5.513, 8.206, 5.559], [6.469, 5.017, 12.302], [8.765, 9.824, 6.492], [5.03, 0.634, 8.501], [2.208, 0.648, 5.735], [2.035, 9.146, 11.614], [6.1, 10.184, 11.961], [5.683, 7.39, 9.166], [8.485, 8.855, 11.78], [8.542, 1.593, 9.981], [8.962, 6.721, 6.683], [4.017, 6.362, 12.21], [8.94, 5.704, 7.963], [10.147, 10.12, 5.647], [2.55, 6.174, 11.594], [7.987, 1.631, 8.478], [7.657, 6.452, 5.712], [0.04, 3.918, 9.12], [5.44, 9.821, 7.61], [5.764, 9.775, 6.003], [8.961, 4.293, 8.759], [3.522, 9.473, 12.173], [6.891, 8.829, 11.52], [0.961, 1.516, 9.228], [3.611, 1.467, 6.084], [2.461, 5.691, 5.571], [5.592, 6.294, 11.882], [8.666, 0.412, 7.682], [8.964, 2.047, 11.468], [1.766, 6.825, 7.818], [0.894, 10.401, 9.238], [6.324, 6.992, 7.757], [7.86, 4.352, 9.992], [3.882, 2.968, 11.532], [6.371, 1.542, 8.551], [6.106, 6.777, 6.151], [9.21, 0.725, 12.339], [8.414, 3.063, 7.829], [5.112, 5.533, 5.748], [2.08, 9.792, 10.137], [1.471, 6.856, 6.209], [6.494, 8.58, 9.938], [10.059, 9.909, 10.039], [4.819, 0.511, 5.407], [1.603, 5.191, 12.474], [8.879, 8.308, 7.088], [5.304, 3.333, 10.749], [3.632, 4.993, 7.794], [3.628, 3.132, 5.761], [1.789, 7.572, 11.58], [10.419, 2.797, 11.388], [9.745, 9.858, 11.644], [6.299, 7.63, 12.419], [1.202, 9.896, 6.154], [1.726, 8.403, 5.674], [6.813, 3.901, 11.186], [1.096, 9.805, 7.758], [4.09, 7.516, 8.837], [7.354, 10.024, 5.675], [7.708, 2.852, 12.063], [2.478, 3.092, 10.64], [0.922, 2.891, 10.09], [10.402, 6.494, 5.941], [4.132, 9.374, 23.159], [9.389, 9.369, 23.171], [5.279, 0.621, 23.593], [3.143, 9.396, 19.465], [1.716, 4.149, 19.905], [0.353, 2.369, 21.774], [9.509, 0.829, 19.211], [5.605, 5.873, 21.774], [5.275, 4.124, 23.588], [4.253, 7.696, 19.707], [4.128, 5.87, 23.158], [8.135, 2.369, 21.588], [5.695, 0.657, 18.395], [1.47, 0.621, 22.056], [6.982, 4.155, 19.933], [0.483, 7.605, 18.357], [1.494, 2.383, 18.012], [8.372, 5.844, 19.359], [0.356, 9.371, 21.776], [8.13, 5.873, 21.587], [1.715, 0.559, 19.841], [9.536, 4.034, 19.513], [4.196, 4.081, 19.687], [1.465, 7.62, 22.052], [5.666, 4.008, 18.253], [3.03, 2.353, 19.432], [7.005, 7.541, 19.752], [2.839, 0.626, 23.531], [0.618, 0.419, 18.011], [0.032, 7.615, 23.586], [3.237, 5.904, 19.457], [5.275, 7.621, 23.589], [7.201, 5.448, 17.704], [7.02, 9.516, 18.028], [8.093, 0.621, 23.549], [5.689, 7.812, 18.176], [4.13, 2.37, 23.161], [4.264, 0.629, 19.828], [2.878, 5.867, 21.569], [9.657, 3.32, 16.912], [1.466, 4.119, 22.054], [2.884, 9.382, 21.571], [4.453, 2.274, 17.947], [5.61, 9.374, 21.779], [8.292, 2.41, 19.53], [4.73, 5.925, 18.014], [2.835, 4.122, 23.527], [9.387, 2.367, 23.17], [0.35, 5.868, 21.77], [9.505, 7.607, 19.764], [8.09, 7.622, 23.544], [6.72, 4.122, 22.07], [0.032, 4.118, 23.588], [6.996, 2.304, 18.046], [2.882, 2.369, 21.57], [7.026, 0.632, 19.995], [2.836, 7.623, 23.521], [8.03, 5.492, 14.928], [8.426, 9.395, 19.403], [8.086, 1.773, 15.185], [9.384, 5.867, 23.17], [4.54, 9.483, 17.898], [8.089, 4.12, 23.544], [8.139, 9.379, 21.588], [0.588, 4.293, 18.2], [0.036, 0.618, 23.591], [1.734, 7.65, 19.943], [6.724, 0.622, 22.073], [5.232, 5.599, 14.524], [5.609, 2.371, 21.78], [6.72, 7.622, 22.071], [9.847, 5.966, 17.903], [9.834, 9.25, 17.892], [1.842, 5.929, 17.982], [5.696, 4.013, 16.186], [4.224, 3.756, 14.784], [6.342, 7.476, 16.23], [1.824, 9.284, 17.894], [3.804, 3.82, 12.915], [9.373, 5.871, 12.517], [4.458, 2.093, 14.944], [6.569, 5.758, 15.74], [2.773, 4.121, 15.611], [0.159, 0.906, 16.008], [10.253, 3.393, 14.107], [9.653, 2.295, 15.467], [0.055, 5.203, 13.508], [0.321, 6.243, 14.814]]}, "structure_after_r2SCAN": {"cell_angstrom": [10.5, 10.5, 29.0], "elements": "O O O Si O Si O Si O O O Si Si O Si O Si O O Si O O O Si Si O O O Si Si O Si O Si O Si O Si O Si O O Si O Si O O O O Si O O O O O O O O O O Si O Si O Si O O O O O Si O Hf Hf O Hf O O O O O O Hf O Hf Hf O Hf O Hf O O O O O Hf Hf Hf O O Hf O Hf O O O O Hf Hf O O O Hf O O O Hf O O Hf O O O Hf O O O O O O Hf O Hf O O O Hf O O Hf O O Hf O O O O Mo O O O O O Mo O O O Mo Mo O", "tags": "1110100110100011111010010000001110010101011001001011010100111100100011102221121221221211112211121112121211212121221211222122212121112122121212211111111111111111", "positions_angstrom": [[2.574, 5.679, 10.056], [4.044, 1.453, 12.068], [4.534, 0.164, 9.93], [3.048, 6.274, 8.639], [5.723, 6.158, 10.229], [3.704, 4.766, 6.174], [3.866, 1.414, 7.684], [4.558, 0.037, 11.544], [0.656, 9.634, 12.382], [5.513, 8.206, 5.559], [6.41, 4.99, 12.318], [8.765, 9.824, 6.492], [5.03, 0.634, 8.501], [2.208, 0.648, 5.735], [2.008, 9.119, 11.619], [6.081, 10.157, 11.963], [5.68, 7.377, 9.166], [8.47, 8.814, 11.785], [8.558, 1.6, 9.971], [8.962, 6.721, 6.683], [3.982, 6.36, 12.16], [8.94, 5.704, 7.963], [10.147, 10.12, 5.647], [2.495, 6.151, 11.595], [7.987, 1.631, 8.478], [7.657, 6.452, 5.712], [0.04, 3.918, 9.12], [5.44, 9.821, 7.61], [5.764, 9.775, 6.003], [8.961, 4.293, 8.759], [3.498, 9.459, 12.163], [6.875, 8.802, 11.528], [0.938, 1.49, 9.238], [3.611, 1.467, 6.084], [2.461, 5.691, 5.571], [5.556, 6.27, 11.858], [8.666, 0.412, 7.682], [8.959, 2.036, 11.467], [1.766, 6.825, 7.818], [0.875, 10.376, 9.243], [6.324, 6.992, 7.757], [7.862, 4.36, 9.998], [3.887, 2.938, 11.469], [6.371, 1.542, 8.551], [6.106, 6.777, 6.151], [9.162, 0.697, 12.319], [8.414, 3.063, 7.829], [5.112, 5.533, 5.748], [2.055, 9.742, 10.133], [1.471, 6.856, 6.209], [6.489, 8.559, 9.943], [10.035, 9.884, 10.035], [4.819, 0.511, 5.407], [1.579, 5.15, 12.475], [8.879, 8.308, 7.088], [5.31, 3.316, 10.708], [3.632, 4.993, 7.794], [3.628, 3.132, 5.761], [1.738, 7.551, 11.622], [10.432, 2.768, 11.405], [9.718, 9.835, 11.638], [6.261, 7.602, 12.411], [1.202, 9.896, 6.154], [1.726, 8.403, 5.674], [6.805, 3.898, 11.186], [1.096, 9.805, 7.758], [4.09, 7.516, 8.837], [7.354, 10.024, 5.675], [7.697, 2.838, 12.048], [2.481, 3.069, 10.59], [0.912, 2.876, 10.081], [10.402, 6.494, 5.941], [2.746, 9.512, 23.543], [8.003, 9.507, 23.555], [3.893, 0.759, 23.977], [1.771, 9.522, 19.842], [0.336, 4.301, 20.289], [-1.033, 2.507, 22.159], [8.104, 0.98, 19.594], [4.219, 6.011, 22.158], [3.889, 4.262, 23.972], [2.881, 7.818, 20.084], [2.742, 6.008, 23.543], [6.749, 2.507, 21.972], [4.297, 0.778, 18.741], [0.084, 0.759, 22.441], [5.582, 4.297, 20.291], [-0.906, 7.76, 18.751], [0.119, 2.528, 18.405], [7.0, 6.006, 19.781], [-1.03, 9.508, 22.16], [6.744, 6.01, 21.972], [0.333, 0.698, 20.233], [8.114, 4.104, 19.769], [2.826, 4.208, 20.054], [0.079, 7.758, 22.437], [4.285, 4.174, 18.59], [1.654, 2.503, 19.804], [5.622, 7.692, 20.171], [1.453, 0.764, 23.916], [-0.773, 0.559, 18.419], [-1.354, 7.753, 23.97], [1.836, 6.026, 19.839], [3.889, 7.759, 23.974], [5.791, 5.784, 18.152], [5.64, 9.623, 18.402], [6.707, 0.759, 23.934], [4.315, 7.888, 18.562], [2.744, 2.508, 23.545], [2.878, 0.78, 20.166], [1.492, 6.005, 21.954], [8.703, 3.74, 16.846], [0.08, 4.257, 22.438], [1.498, 9.52, 21.956], [3.076, 2.438, 18.284], [4.224, 9.512, 22.164], [6.858, 2.526, 19.915], [3.296, 6.038, 18.394], [1.449, 4.26, 23.912], [8.001, 2.504, 23.555], [-1.036, 6.006, 22.155], [8.127, 7.769, 20.178], [6.704, 7.759, 23.929], [5.334, 4.259, 22.454], [-1.354, 4.256, 23.973], [5.62, 2.444, 18.381], [1.496, 2.506, 21.954], [5.611, 0.765, 20.361], [1.45, 7.761, 23.906], [7.104, 6.122, 15.686], [7.028, 9.538, 19.786], [7.26, 2.238, 14.987], [7.998, 6.005, 23.554], [3.166, 9.589, 18.283], [6.703, 4.258, 23.928], [6.753, 9.516, 21.973], [-0.8, 4.451, 18.553], [-1.35, 0.756, 23.976], [0.362, 7.777, 20.329], [5.338, 0.76, 22.458], [4.714, 5.576, 14.552], [4.223, 2.509, 22.165], [5.334, 7.76, 22.455], [8.462, 6.127, 18.343], [8.446, 9.396, 18.297], [0.463, 6.063, 18.34], [4.515, 4.309, 16.52], [3.687, 3.786, 14.731], [4.826, 7.643, 16.536], [0.442, 9.43, 18.294], [3.784, 3.801, 12.836], [9.321, 5.368, 12.639], [4.009, 2.163, 15.048], [5.492, 6.043, 16.114], [1.99, 4.024, 14.967], [-1.11, 1.019, 16.417], [9.921, 3.162, 14.259], [8.812, 2.499, 15.578], [0.103, 4.88, 13.614], [0.056, 5.974, 14.892]]}, "run_times": ["melt and quench of 2 cells with the learned potential PET-MAD, 64 runs (160 atoms): 2,015 to 5,347 s each on 4 vCPUs (AMD EPYC, Intel Xeon).", "r²SCAN relaxation, 128 runs (160 atoms): 120 to 696 s each on 16 vCPUs (AMD EPYC, Intel Xeon).", "HSE06 single point, 4 runs (160 atoms): 704 to 788 s each on 16 vCPUs (AMD EPYC, Intel Xeon)."]}